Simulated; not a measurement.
{"formula": "YInSe2", "space_group": "R-3m", "property": "large polarons", "method": {"name": "r²SCAN+rVV10, by Fröhlich's model and Feynman's solution of it, from the band masses, the Born charges and the vibrations at Γ, with the response to a field in r²SCAN", "program": "dft", "known_error": "In our tests on six simple semiconductors and halides, the electrons' coupling lay within 20% of the value that follows from measurements in five (listed by Devreese, arXiv:cond-mat/0004497) and was half of it in CuCl (whose measured phonon we took from memory), and holes, edges of d or f bands and compounds of Pb, Bi or Po weren't tested."}, "notes": ["Spin–orbit coupling is left out. Where an edge is made of the levels of In or Se, other than s levels, it can change that carrier's mass severalfold, and the other values change with the mass.", "Masses are in electron masses, at the polar phonons' energy from each band edge, and α is the Fröhlich coupling. The model leaves out short-range forces, which can trap a carrier whatever its α.", "Here k is in the reciprocal vectors of the cell that is given."], "caution": "Some of these results are doubtful; see the notes after them.", "values": {"electron_frohlich_coupling": 2.38, "electron_polaron_binding_meV": 48, "electron_polaron_mass_m_e": 1.4, "hole_frohlich_coupling": 1.11, "hole_polaron_binding_meV": 22, "hole_polaron_mass_m_e": 0.28, "mean_longitudinal_polar_phonon_meV": 19}, "structure": {"cell": {"a": 4.107, "c": 23.024}, "sites": [["Y", "3a", 0, 0, 0], ["In", "3b", 0, 0, 0.5], ["Se", "6c", 0, 0, 0.2633]], "relaxed_in": "r²SCAN+rVV10", "starting_structure": "a calculated one, made by putting other elements into a structure from the Materials Project or the Crystallography Open Database and relaxing it with the learned potential PET-OMat"}, "ground_state": {"method": "r²SCAN+rVV10", "program": "dft", "energy_above_hull_meV_per_atom": 33, "magnetic_order": "none"}, "notes_on_the_results": {"notes": ["ε∞ is 8.51 and ε₀ is 29.8, and 1/ε∞ − 1/ε₀, as a mean over directions, is 0.0834. The longitudinal polar modes that screen most lie between 9 and 28 meV. One mean stands for them only roughly.", "Electrons, at the zone-boundary point k = (0, 0.5, 1): the conductivity mass is 0.68, and α uses ⟨√m⟩² = 1.1. Summed over the polar modes, α is 2.38, and with a mean phonon of 19 meV the length √(ħ/2mω) is 13.3 Å. The polaron is bound by 47.6 meV, and its mass is 1.4. With the band's anisotropy, the coupling adds to the polaron's mass, to first order, as α = 3.61 would in a round band. By direction and band, the masses run from about 0.26 to 6.0 or more, so one mass stands for them only roughly.", "Holes, at the zone-boundary point k = (0, 0, 1.5): the conductivity mass is 0.22, and α uses ⟨√m⟩² = 0.24. Summed over the polar modes, α is 1.11, and with a mean phonon of 19 meV the length √(ħ/2mω) is 28.7 Å. The polaron is bound by 21.9 meV, and its mass is 0.28. With the band's anisotropy, the coupling adds to the polaron's mass, to first order, as α = 1.23 would in a round band.", "Each band within 0.12 eV of an edge is calculated out to 0.4 Å⁻¹ from it, and interpolated smoothly between the calculated directions. The conductivity mass is from the carriers' mean squared speed in those bands, by Boltzmann's weights. Their kT is set to two fifths of the phonons' energy, so that a parabolic band's current would be carried at that energy.", "For the coupling and the range of masses, a band is taken as a parabola in each direction, which understates α and the polaron's mass where it flattens further out. Where it doesn't reach the phonons' energy, the parabola is fitted where it comes nearest to that, and is rough. In the coupling, a split-off band counts by its Boltzmann factor at 300 K, or is left out if it's over 0.04 eV away and flat in some direction. A polaron's mass is the conductivity mass times the factor that Feynman's whole solution gives for the ellipsoid that best fits its band.", "With so narrow a calculated gap, ε∞ and a light band's mass can be far off, and the polarons' values with them.", "The remaining notes are on the crystal's structure and ground state.", "At its size, the gap in r²SCAN+rVV10 is typically 20 to 40% too narrow, by our tests, and can be under half the real one."]}, "run_times": {"this_property": ["r²SCAN+rVV10 finite-difference Γ-point phonons with their ground state (4 atoms, 196 k-points): 14 s on 16 vCPUs (Intel Xeon).", "r²SCAN DFPT permittivity and Born charges with their ground state (4 atoms, 196 k-points, further k-points of its own for the field's response): 52 s on 4 vCPUs (AMD EPYC).", "r²SCAN+rVV10 single point with band energies, 3 runs (4 atoms, 242 k-points): from 5 s (bands at 12 k-points) to 10 s (bands at 56 k-points) on 4 vCPUs (Intel Xeon), summing to 24 s.", "r²SCAN+rVV10 single point with band energies (4 atoms, 242 k-points, bands at 169 k-points): 17 s on 4 vCPUs (Intel Xeon).", "Together these used 9.9 vCPU-minutes."]}}